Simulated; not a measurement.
{"formula": "Y2Mg", "space_group": "Cmcm", "property": "surface energy and work function", "of": {"face": "(0 0 1)", "termination": "Y2Mg, with Y2Mg at 2.74 Å beneath it as cut"}, "method": {"name": "r²SCAN on a slab", "program": "dft", "known_error": "In our r²SCAN tests, work functions were 0.2 eV too low on average and up to 0.7 (37 faces of 16 crystals), and five elements' mean surface energies within 21% of measurement; compounds' are untested."}, "notes": ["The surface stress is rough: in our test on one face of a metal, it went from 0.8 to 1.9 N/m with the mesh and the thickness.", "The slab is bare and stoichiometric. A learned potential (PET-OMat) chose its cut and starting positions, from which r²SCAN relaxed it. A reconstruction may have been missed, and no other thickness was tried."], "caution": "The crystal's structure or ground state is in some doubt; see the notes after the results.", "values": {"surface_energy_J_per_m2": 1.03, "work_function_eV": 3.45, "tensile_surface_stress_averaged_over_directions_N_per_m": 0.5, "outer_atoms_move_out_from_slab_middle_A": {"Y": {"least": -0.21, "greatest": 0.06}, "Mg": 0.04}}, "structure": {"cell": {"a": 3.767, "b": 17.163, "c": 5.47}, "sites": [["Y", "4c", 0, 0.0881, 0.25], ["Y", "4c", 0, 0.7726, 0.25], ["Mg", "4c", 0, 0.4308, 0.25]], "relaxed_in": "r²SCAN", "starting_structure": "a calculated one from the Alexandria database", "slab": {"atoms": 18, "thickness_A": 16.4, "surface_cell": {"a": 3.77, "b": 8.79, "gamma": 102.4}}}, "ground_state": {"method": "r²SCAN", "program": "dft", "energy_above_hull_meV_per_atom": 8, "magnetic_order": "none"}, "notes_on_the_results": {"notes": ["The cut breaks 12.4 Y–Mg (3.34 Å), 12.4 Y–Y (3.41 to 3.63 Å) and 3.1 Mg–Mg (3.62 Å) bonds per nm², for the two new faces together.", "The remaining notes are on the crystal's structure and ground state.", "Only estimates put some other structures of this formula higher, so one may still be lower. They rest on stored DFT results in the DFT code's r²SCAN."]}, "run_times": {"this_property": ["The learned potential PET-OMat, first guess at the structure, which DFT may not use (6 atoms): 5 s on 4 vCPUs (AMD EPYC).", "The learned potential PET-OMat, screening and relaxations of candidate slabs, 3 runs (at most 112 atoms): from 44 s (1 face) to 2.6 min (14 faces) on 16 vCPUs (AMD EPYC), summing to 4.3 min.", "r²SCAN relaxation in a fixed cell, 3 runs (cell with vacuum): from 19 s (12 atoms, 70 k-points, 4 steps) to 52 s (18 atoms, 50 k-points, 6 steps) on 16 vCPUs, summing to 91 s.", "r²SCAN single point, 6 runs: from 18 s (6 atoms, 1,260 k-points) to 49 s (18 atoms, 90 k-points, cell with vacuum) on 16 vCPUs (Intel Xeon), summing to 3.4 min.", "Together these used 2.5 vCPU-hours.", "These runs were for 3 cuts of its faces together."]}}